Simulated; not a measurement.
{"formula": "C4H4KN3O5", "space_group": "P2_1/c", "property": "orbital make-up of the electronic states", "method": {"name": "r²SCAN+rVV10, with Löwdin's projections of the states", "program": "our DFT code", "known_error": "In our tests on 61 crystals, our DFT code and VASP agreed within 0.05 eV on a centre and 1 point on a share nine times in ten, but another choice of orbitals often changes a share by 10 to 60% of itself, and typically moves a centre by 0.1 eV, or by 0.3 for an early metal's d and 0.7 for a metal's p."}, "notes": ["Our DFT code projects the states on free atoms' orbitals, made orthogonal by Löwdin's method, and our own script averages over energy, so counts and shares are approximate.", "A shell's centre is the mean energy of the middle 80% of its filled states, over all its element's atoms, and its marks are the means around their 10% and 90% points. Its count includes its share of the bonds, so a formally empty shell has one too.", "Energies are from the valence-band top, and states are counted down to −12 eV, or −17 for K 3p. A shell may have gaps between its marks, so its centre is a mean and needn't be a level. Weight in a distant band can pull a mark far out, and the centre too.", "The shares of the highest filled and the lowest empty state are means over any states that are degenerate with them. Those within 0.3 eV can differ, since a flatter band nearby can outweigh that state.", "The rest of the states lies in shells that aren't named, such as most elements' outer s, or in no orbital, as between the atoms. Most metals' empty p shells aren't projected on, so their neighbours' counts and shares take in part of that weight.", "The remaining notes are on the crystal's structure and ground state.", "The gap in r²SCAN+rVV10 is typically 20 to 30% too narrow, by our tests."], "caution": "Some of these results are doubtful; see the notes after them.", "structure": {"cell": {"a": 6.448, "b": 17.311, "c": 6.489, "beta": 94.77}, "sites": [["K", "4e", 0.1827, 0.0723, 0.1739], ["C", "4e", 0.028, 0.734, 0.6993], ["C", "4e", 0.2387, 0.7492, 0.2991], ["C", "4e", 0.3965, 0.7004, 0.8707], ["C", "4e", 0.416, 0.6154, 0.8799], ["O", "4e", 0.0207, 0.1636, 0.8315], ["O", "4e", 0.0869, 0.21, 0.3521], ["O", "4e", 0.2154, 0.5135, 0.3166], ["O", "4e", 0.2543, 0.5763, 0.8066], ["O", "4e", 0.4216, 0.086, 0.5463], ["N", "4e", 0.3118, 0.6763, 0.3301], ["N", "4e", 0.4455, 0.2464, 0.5596], ["N", "4e", 0.4974, 0.1797, 0.0837], ["H", "4e", 0.1286, 0.6144, 0.7463], ["H", "4e", 0.283, 0.0144, 0.7106], ["H", "4e", 0.2562, 0.5675, 0.3049], ["H", "4e", 0.298, 0.2311, 0.4836]], "relaxed_in": "r²SCAN+rVV10", "starting_structure": "a measured one from the Crystallography Open Database"}, "values": {"filled_shells": {"K 3p": {"electrons_per_atom": 6.0, "centre_eV": -10.36, "lower_mark_eV": -10.5, "upper_mark_eV": -10.1}, "C 2p": {"electrons_per_atom": 2.3, "centre_eV": -5.52, "lower_mark_eV": -10.4, "upper_mark_eV": -0.6}, "O 2p": {"electrons_per_atom": 4.8, "centre_eV": -2.68, "lower_mark_eV": -7.1, "upper_mark_eV": -0.3}, "N 2p": {"electrons_per_atom": 3.3, "centre_eV": -4.19, "lower_mark_eV": -10.0, "upper_mark_eV": -0.6}, "H 1s": {"electrons_per_atom": 0.4, "centre_eV": -7.05, "lower_mark_eV": -9.9, "upper_mark_eV": -3.3}}, "shares_within_0.3_eV_of_the_valence_band_top_percent": {"O 2p": 86, "N 2p": 6, "C 2p": 5, "the rest": 3}, "shares_within_0.3_eV_of_the_conduction_band_bottom_percent": {"C 2p": 50, "O 2p": 27, "N 2p": 18, "the rest": 4}, "shares_of_the_highest_filled_state_percent": {"O 2p": 87, "N 2p": 7, "C 2p": 3, "the rest": 3}, "shares_of_the_lowest_empty_state_percent": {"C 2p": 54, "O 2p": 29, "N 2p": 12, "H 1s": 1, "the rest": 4}}, "ground_state": {"method": "r²SCAN+rVV10", "program": "our DFT code", "energy_above_hull_meV_per_atom": 163, "magnetic_order": "none"}, "notes_on_the_results": {"notes": ["What a shell has below the lowest energy that is counted, as in the 2s bands of N, O and F, is left out, so its count can be short. That limit may run through a band here, so the marks and centres of C 2p and N 2p may depend on it.", "The highest energy at which K 3p holds most of the states is −10.27 eV, with no empty range between that and the next filled states."]}, "run_times": {"this_property": ["Our DFT code, r²SCAN+rVV10 single point with density of states (68 atoms, 48 k-points, 324-point k-mesh for the density of states): 3.3 min on 16 vCPUs (AMD EPYC)."]}}